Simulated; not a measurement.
{"formula": "Nb2Cr4Si5", "space_group": "Ibam", "property": "electric field gradients and quadrupole couplings", "method": {"name": "r²SCAN", "program": "dft", "known_error": "In our tests on 74 crystals, none a known magnet or with a U, 83 quadrupole couplings lay typically 10% from the measured ones, but small ones can be far off, and in four salts with nearly degenerate d orbitals Fe's Mössbauer splittings were mostly 1.6 to 3 times too large."}, "notes": ["The gradients are for atoms at rest. Vzz is the tensor's principal value of largest size. A coupling is the size of eQVzz/h, for the isotope's tabulated quadrupole moment Q (Stone, IAEA, INDC(NDS)-0833, 2021). A site's number counts its element's sites in the structure's order.", "The remaining notes are on the crystal's structure and ground state.", "r²SCAN can give a metal moments that are too large, or that the real one lacks, and can choose the wrong order."], "caution": "Some of these results are doubtful; see the notes after them.", "values": {"sites": {"Nb": {"Vzz_1e21_V_per_m2": -2.66, "asymmetry": 0.47, "isotope": "93Nb", "quadrupole_coupling_size_MHz": 20.6, "highest_NQR_line_MHz": 3.37}, "Cr1": {"Vzz_1e21_V_per_m2": 2.16, "asymmetry": 0.93, "isotope": "53Cr", "quadrupole_coupling_size_MHz": 7.82, "highest_NQR_line_MHz": 4.44}, "Cr2": {"Vzz_1e21_V_per_m2": -5.63, "asymmetry": 0.53, "isotope": "53Cr", "quadrupole_coupling_size_MHz": 20.4, "highest_NQR_line_MHz": 10.7}, "Si1": {"Vzz_1e21_V_per_m2": 2.77, "asymmetry": 0.51}, "Si2": {"Vzz_1e21_V_per_m2": 4.83, "asymmetry": 0.6}, "Si3": {"Vzz_1e21_V_per_m2": 3.05, "asymmetry": 0.45}}}, "structure": {"cell": {"a": 7.502, "b": 15.818, "c": 4.86}, "sites": [["Nb", "8j", 0.1211, 0.1423, 0], ["Cr", "8g", 0, 0.3085, 0.25], ["Cr", "8j", 0.2445, 0.4388, 0], ["Si", "4a", 0, 0, 0.25], ["Si", "8j", 0.0786, 0.564, 0], ["Si", "8j", 0.2065, 0.7876, 0]], "relaxed_in": "r²SCAN", "starting_structure": "a calculated one from the Materials Project"}, "ground_state": {"method": "r²SCAN", "program": "dft", "energy_above_hull_meV_per_atom": 0, "magnetic_order": "antiferromagnetic"}, "notes_on_the_results": {"notes": ["By Löwdin's projections, Nb's d orbitals hold 4.50 electrons, and dxy + dx²−y² − (dxz + dyz)/2 − dz² is +0.04, with z along the axis of Vzz. These counts move charge from anions to cations, so they compare only between sites with like neighbours, and to about 0.03 electron. A positive imbalance makes Vzz more positive, but uneven p orbitals, which aren't counted, often outweigh it.", "At Cr1, Cr2, Si1, Si2 and Si3, a coarser mesh of k-points may change the gradient by up to a quarter, or by 0.04 × 10²¹ V/m² where it is small.", "The gradients are those of the magnetic state, whose order, uneven filling of the orbitals or slight distortion can give a site a gradient or an asymmetry that the structure's symmetry forbids. Where it makes a site's atoms differ, the largest is given. Vzz runs from −2.66 to −2.44 at Nb, from +1.98 to +2.16 at Cr1, from −5.63 to −4.20 at Cr2 and from +4.53 to +4.83 at Si2. An NQR line leaves out the hyperfine field of that order, which would split it.", "Where the asymmetry is near 1, Vzz's sign and axis say little.", "The remaining notes are on the crystal's structure and ground state.", "One compound that might be among its lowest competing phases, Nb₃Cr₈Si₈ (from the Materials Project, space group Pnma, with 76 atoms in its primitive cell), went uncalculated, so the energy above the hull may be too low.", "In its magnetic order, a distortion strains the crystal by up to 0.2% and shifts atoms by up to 0.04 Å, which is averaged out in the structure that is given."]}, "run_times": {"this_property": ["r²SCAN single point with electric field gradients, 2 runs (22 atoms, spin-polarised): 14 min (360 k-points) and 14 min (686 k-points) on 16 vCPUs.", "r²SCAN single point (22 atoms, 320 k-points, spin-polarised): 7.2 min on 16 vCPUs (AMD EPYC).", "Together these used 9.4 vCPU-hours."]}}